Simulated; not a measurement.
{"formula": "BaCd2As2S6", "space_group": "Cmce", "property": "spin–orbit splittings at the band edges", "method": {"name": "r²SCAN with spin–orbit coupling", "program": "dft", "known_error": "In our tests on 11 semiconductors with no atom heavier than tellurium, r²SCAN's split-off energies were typically 5% under the measured ones (in Carrier and Wei, arXiv:cond-mat/0403409), while its gaps are usually too narrow, and its spin splittings have had only one test against measurement (Sakano et al., arXiv:1205.3005)."}, "notes": ["The bands, and so the gap, were made self-consistent with spin–orbit coupling, with no atom moved.", "The crystal has an inversion, which with time reversal keeps every level twofold, so no band's spins are split.", "Coordinates of k are in the reciprocal axes of the conventional cell.", "The remaining notes are on the crystal's structure and ground state.", "The gap in r²SCAN+rVV10 is typically 20 to 30% too narrow, by our tests."], "values": {"r²SCAN_gap_without_the_coupling_eV": 1.86, "r²SCAN_gap_with_the_coupling_eV": 1.85, "valence_top_at": "near k = (0.01, 0.78, 0)", "conduction_bottom_at": "zone-boundary point k = (1, 0, 0)", "valence_spin_splitting_meV": 0, "valence_spin_splitting_coefficient_α_eV_Å": 0, "conduction_spin_splitting_meV": 0, "conduction_spin_splitting_coefficient_α_eV_Å": 0}, "structure": {"cell": {"a": 7.97, "b": 7.888, "c": 17.008}, "sites": [["Ba", "4a", 0, 0, 0], ["Cd", "8e", 0.25, 0.246, 0.25], ["As", "8f", 0, 0.0223, 0.605], ["S", "8f", 0, 0.0237, 0.2629], ["S", "16g", 0.2175, 0.2045, 0.6014]], "relaxed_in": "r²SCAN+rVV10", "starting_structure": "a calculated one from the Open Quantum Materials Database"}, "ground_state": {"method": "r²SCAN+rVV10", "program": "dft", "energy_above_hull_meV_per_atom": 0, "magnetic_order": "none"}, "notes_on_the_results": {"notes": ["Without the coupling, neither edge is a threefold level that lies clear of the other bands, so no split-off energy is given."]}, "run_times": {"this_property": ["r²SCAN single point (22 atoms, 16 k-points): 18 s on 4 vCPUs (Intel Xeon).", "r²SCAN single point (22 atoms, 100 k-points): 15 s on 16 vCPUs (Intel Xeon).", "r²SCAN single point with band energies, 2 runs (22 atoms, 16 k-points): 7 s (bands at 39 k-points) and 15 s (bands at 28 k-points) on 16 vCPUs.", "r²SCAN+SOC single point with band energies (22 atoms, 16 k-points, with a search for the band edges over many further k-points): 29 s on 16 vCPUs (Intel Xeon).", "Together these used 19 vCPU-minutes."]}}